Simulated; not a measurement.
{"conductor": "Al3Lu (L12)", "grain_boundary": "asymmetric 61.9° boundary (1 -5 5)/(-7 -1 1) (Σ17)", "series": ["Asymmetric high-angle grain boundaries in Al3Lu (L12)", "The asymmetric 61.9° boundary (1 -5 5)/(-7 -1 1) (Σ17) in cubic conductors"], "method_of_the_energies": "Plane-wave PAW DFT in our DFT code, at 0 K, without vibrations or spin–orbit coupling. The periodic cell has 208 atoms, and two boundaries about 15 Å apart, which an inversion makes alike. r²SCAN relaxed its atoms (to 0.015 eV/Å, on a coarser mesh, and without the program's test for saddles) and its third vector. The energies are single points on a mesh of 16 k-points in the whole zone, in a single layer along the normal, with a Gaussian smearing of 0.15 eV extrapolated to none, and with the search for lower electronic states on. Those in PBEsol and RPBE are on r²SCAN's structures, scaled evenly to each method's own bulk volume. The plane waves fade out smoothly around 450 eV in r²SCAN, 450 eV in PBEsol and 450 eV in RPBE. The boundary's energy is the excess over the perfect crystal, on the same k-points in the plane, so that much of their error cancels.", "method_of_the_resistance": "Landauer transmission at zero bias between two semi-infinite perfect crystals, from plane-wave PAW DFT in our DFT code, in r²SCAN, PBEsol and LAK (the meta-GGA of Lebeda, Aschebrock and Kümmel), all on one structure. The junction's potential comes from a slab of 316 atoms, with about 15 Å or more of each crystal, k-points that span 38 Å or more, a Gaussian smearing of 0.1 eV and no search for lower electronic states. Each crystal's potential comes from a bulk run of its own. The plane waves fade out smoothly around 300 eV in r²SCAN, 300 eV in PBEsol and 570 eV in LAK. The conductance per area, G, is averaged over the electrons' energies at 300 K, with the atoms at rest, and is summed over 50 inequivalent k-points in r²SCAN, on a fixed mesh of 16×6. With G₁ and G₂ the perfect crystals' ballistic conductances, the specific resistance is 1/G − (1/G₁ + 1/G₂)/2, a formula that takes the arriving electrons' directions to be randomised. 1 fΩ m² is 10⁻¹⁵ Ω m². The junction is one boundary of the periodic cell, cut midway to the next on each side, and not relaxed again. The program's second, refined self-consistent run was left out.", "structure_found_by": "Learned potentials only proposed the structures. 4 independent searches, and one more from their best, made 27,128 trials on the learned NEP89 and PET-MAD-XS, many with annealing, that varied the grains' slide and the boundary's number of atoms, and exchanged unlike atoms, at the crystal's own composition. The learned PET-MAD ranked the best, and another learned potential annealed the lowest again. r²SCAN relaxed 16 candidates, and this is the lowest that ended soundly, as the relaxation's mesh ranked them. No larger repeat was tried, and the search kept the boundary to a layer about 10 Å thick.", "tests": "These tests began from our usual meshes, which have a single layer of k-points along the normal. We tested one randomly drawn high-angle boundary in each of nine conductors, in r²SCAN. Grains about 1.7 times as thick changed the energy by at most 3%. Outside MoSi2, they changed the resistance by 4% in Cu and by under 2% in the rest. In six, 18 Å of each crystal in place of 11, and a finer sum over k-points, each changed the resistance by under 1%. MoSi2's changed by 7% with a longer slab and by 2% with a finer sum. Searches twice as long, from other seeds, changed the energy by at most 1.9% for eight boundaries in elemental metals and eight in compounds, but two of their resistances by 5 and 9%. For one boundary each in CoAl, RhAl, IrAl, NiSi and NiSi2, 22 Å of each crystal in place of 15 changed the resistance by at most 0.4%, though a crystal's potential had strayed by up to 0.5 eV. On 15 ordered grain boundaries in 11 conductors, 25 Å of each crystal in the slab changed the resistance by at most 0.5%. As a second code, SIESTA with TBtrans repeated 21 of our smaller general boundaries and faults in PBEsol, on the same structures and by the same formula. Of those, 9 had guests, and all were drawn at random. Our DFT code's whole resistance differed from SIESTA's by a median 0.9%, and by at most 19%.", "lab_check": "We found no usable measurement of the resistance of a boundary or fault in such a compound. On elemental metals' clean boundaries this method missed its lab check, as in earlier studies, since real polycrystals resisted up to several times as much. These energies haven't been compared with measurements.", "geometry": {"chosen": "At random, from the boundaries with unlike planes on the two sides that fit a small periodic cell, are turned by over 15° and lie over 10° from a symmetric one, leaving out those near Σ3 to Σ11. It stands for a general boundary, but isn't a draw from a real film's.", "lower grain": {"plane": "(1 -5 5)", "along_x": "[0 -1 -1]"}, "upper grain": {"plane": "(-7 -1 1)", "along_x": "[0 -1 -1]"}, "disorientation_deg": 61.9, "that_smallest_equivalent_rotation's_axis_from_the_boundary's_normal_deg": 37, "sigma": 17, "largest_strain_of_either_grain_in_the_plane_percent": 0.0, "r²SCAN_lattice_constants_A": [4.16, 4.16, 4.16]}, "doubts": ["Some of these results are doubtful; see the notes after them."], "energy_J_m2": {"r²SCAN": 0.75, "PBEsol": 0.74, "RPBE": 0.6}, "resistance": {"r²SCAN": {"specific_resistance_fOhm_m2": 1.78, "conductance_per_fOhm_m2": 0.2825, "perfect_crystal's_ballistic_conductance_per_fOhm_m2": {"lower grain": 0.566, "upper grain": 0.573}, "percent_of_channels_reflected": {"lower grain": 50.1, "upper grain": 50.7}, "percent_that_must_reflect_for_want_of_a_channel_at_the_same_wavevector_of_this_cell": {"lower grain": 12.0, "upper grain": 13.0}, "change_in_the_resistance_on_every_other_k_point_percent": 3.9}, "PBEsol": {"specific_resistance_fOhm_m2": 1.73, "conductance_per_fOhm_m2": 0.2953, "perfect_crystal's_ballistic_conductance_per_fOhm_m2": {"lower grain": 0.602, "upper grain": 0.604}, "percent_of_channels_reflected": {"lower grain": 50.9, "upper grain": 51.1}, "percent_that_must_reflect_for_want_of_a_channel_at_the_same_wavevector_of_this_cell": {"lower grain": 12.0, "upper grain": 12.0}, "change_in_the_resistance_on_every_other_k_point_percent": 2.2}, "LAK": {"specific_resistance_fOhm_m2": 1.78, "conductance_per_fOhm_m2": 0.2818, "perfect_crystal's_ballistic_conductance_per_fOhm_m2": {"lower grain": 0.563, "upper grain": 0.568}, "percent_of_channels_reflected": {"lower grain": 49.9, "upper grain": 50.4}, "percent_that_must_reflect_for_want_of_a_channel_at_the_same_wavevector_of_this_cell": {"lower grain": 12.0, "upper grain": 13.0}, "change_in_the_resistance_on_every_other_k_point_percent": 4.1}}, "its_range_across_methods_as_percent_of_their_mean": 3.3, "resistivity_that_one_such_boundary_across_a_line_every_10_nm_would_add_uOhm_cm": {"r²SCAN": 17.8, "PBEsol": 17.3, "LAK": 17.8}, "resistance_over_that_of_a_wall_that_scatters_every_electron_at_random": {"r²SCAN": 1.0, "PBEsol": 1.0, "LAK": 1.0}, "copper_by_the_same_methods": {"of": "the same boundary", "specific_resistance_fOhm_m2": {"r²SCAN": 0.145, "PBEsol": 0.145, "LAK": 0.148}, "this_one's_over_that": {"r²SCAN": 12, "PBEsol": 12, "LAK": 12}}, "another_form_of_this_boundary": {"about": "In r²SCAN, the next form, as the relaxation's mesh ranked them.", "energy_J_m2": 0.78, "specific_resistance_fOhm_m2": 1.76}, "the_boundary": {"about": "In r²SCAN, against the perfect crystal with as many atoms. An atom is disturbed if its dozen or so nearest neighbours lie, as a root mean square, over 0.29 Å from their places on either side, where one of the wrong element counts as missing.", "repeat's_area_A2": 123.6, "excess_volume_A3_per_A2": 0.32, "disturbed_atoms_per_nm2": 22.7, "thickness_of_their_layer_A": 5.3, "change_in_pairs_within_3.55_A_per_nm2": {"Al–Al": -6.5, "Al–Lu": -3.2, "Lu–Lu": 0.0}, "shortest_distances_A": {"Al–Al": {"here": 2.61, "in_the_bulk": 2.94}, "Al–Lu": {"here": 2.79, "in_the_bulk": 2.94}, "Lu–Lu": {"here": 3.71, "in_the_bulk": 4.16}}, "roomiest_hole's_distance_to_its_atoms_A": {"here": 2.42, "in_the_bulk": 2.08}}, "structure": {"repeat_in_the_plane_A": [[5.883, 0.0, 0.0], [2.9415, 21.0066, 0.0]], "lower_crystal": {"fills_the_heights_below_A": -0.291, "vectors_A": [[-5.883, 0.0, 0.0], [-2.9415, -21.0066, 0.0], [0.0, 4.1189, 0.5825]], "atoms_A": [["Lu", 2.942, 8.238, 1.165], ["Al", 0.0, 8.238, 1.165], ["Al", 1.471, 10.503, 0.0], ["Al", 1.471, 10.091, 2.913]]}, "atoms_between_A": [["Al", 1.471, 10.503, 0.0], ["Al", 4.412, 10.503, 0.0], ["Al", 0.0, 0.0, 0.0], ["Lu", 2.942, 0.0, 0.0], ["Al", 7.362, 14.614, 0.382], ["Al", 4.406, 14.613, 0.384], ["Lu", 2.94, 4.096, 0.777], ["Al", 5.882, 4.11, 0.788], ["Al", 4.411, 18.762, 1.054], ["Al", 7.355, 18.762, 1.055], ["Lu", 2.942, 8.282, 1.276], ["Al", 5.882, 8.255, 1.285], ["Lu", 2.941, 12.36, 1.657], ["Al", 5.882, 12.343, 1.69], ["Al", 4.4, 1.815, 1.882], ["Al", 1.481, 1.815, 1.883], ["Al", 5.883, 16.494, 2.061], ["Lu", 2.941, 16.491, 2.073], ["Al", 4.414, 5.984, 2.505], ["Al", 1.467, 5.985, 2.506], ["Lu", 2.941, 20.559, 2.956], ["Al", 1.475, 10.163, 3.006], ["Al", 4.406, 10.163, 3.007], ["Al", 5.882, 20.573, 3.012], ["Al", 7.357, 14.208, 3.267], ["Al", 4.407, 14.207, 3.268], ["Lu", 5.882, 3.642, 3.686], ["Al", 2.94, 3.631, 3.722], ["Al", 4.42, 18.306, 3.966], ["Al", 7.347, 18.306, 3.968], ["Al", 2.94, 7.897, 4.15], ["Lu", 5.882, 7.921, 4.237], ["Al", 2.941, 12.051, 4.674], ["Lu", 5.883, 12.066, 4.741], ["Lu", 5.883, 16.037, 4.812], ["Al", 2.942, 16.051, 4.84], ["Al", 4.401, 1.327, 4.86], ["Al", 1.481, 1.328, 4.86], ["Al", 4.425, 5.521, 5.383], ["Al", 1.456, 5.521, 5.383], ["Al", 2.941, 19.98, 6.001], ["Al", 1.5, 9.866, 6.061], ["Al", 4.383, 9.867, 6.063], ["Lu", 5.883, 19.91, 6.101], ["Al", 4.299, 14.136, 6.17], ["Al", 7.464, 14.138, 6.171], ["Al", 5.881, 3.228, 6.667], ["Lu", 2.941, 3.245, 6.752], ["Al", 7.414, 17.294, 6.782], ["Al", 4.351, 17.295, 6.783], ["Lu", 2.94, 7.42, 6.957], ["Al", 5.881, 7.421, 7.048], ["Al", 1.306, 0.917, 7.59], ["Al", 4.576, 0.916, 7.592], ["Lu", 2.94, 12.121, 7.736], ["Al", 5.881, 11.993, 7.836], ["Al", 4.518, 5.236, 8.277], ["Al", 1.36, 5.235, 8.278], ["Lu", 5.88, 15.178, 8.424], ["Al", 2.939, 15.211, 8.481], ["Lu", 2.938, 18.277, 9.021], ["Al", 5.88, 18.151, 9.03], ["Al", 1.404, 7.818, 9.289], ["Al", 4.475, 7.818, 9.289], ["Al", 7.307, 10.493, 9.668], ["Al", 4.453, 10.493, 9.669], ["Lu", 2.939, 0.014, 9.715], ["Lu", 5.88, 2.942, 9.777], ["Al", 5.88, 0.034, 9.856], ["Al", 2.938, 2.934, 10.081], ["Al", 4.396, 13.352, 10.167], ["Al", 7.362, 13.352, 10.168], ["Al", 7.359, 16.287, 10.748], ["Al", 4.4, 16.289, 10.749], ["Al", 5.88, 5.845, 10.751], ["Lu", 2.939, 5.813, 10.758], ["Al", 4.417, 19.166, 11.379], ["Al", 7.341, 19.167, 11.38], ["Al", 2.938, 8.695, 11.496], ["Lu", 5.88, 8.727, 11.554], ["Al", 4.416, 1.147, 11.926], ["Al", 1.46, 1.149, 11.926], ["Al", 5.877, 11.587, 11.973], ["Lu", 2.936, 11.578, 12.007], ["Al", 4.435, 3.931, 12.413], ["Al", 1.439, 3.931, 12.413], ["Lu", 5.878, 14.452, 12.525], ["Al", 2.935, 14.456, 12.531], ["Lu", 2.936, 17.338, 13.117], ["Al", 4.401, 6.811, 13.136], ["Al", 1.474, 6.813, 13.137], ["Al", 5.877, 17.328, 13.141], ["Lu", 5.877, 20.234, 13.69], ["Al", 2.934, 20.234, 13.692], ["Al", 4.388, 9.753, 13.786], ["Al", 1.484, 9.751, 13.786], ["Al", 2.935, 2.094, 14.26], ["Lu", 5.877, 2.108, 14.271], ["Al", 7.344, 12.624, 14.325], ["Al", 4.408, 12.624, 14.325], ["Lu", 2.935, 4.951, 14.817], ["Al", 5.876, 4.976, 14.822], ["Al", 7.341, 15.496, 14.886], ["Al", 4.41, 15.496, 14.887], ["Al", 4.404, 18.374, 15.462], ["Al", 2.934, 7.871, 15.462], ["Al", 7.346, 18.374, 15.462], ["Lu", 5.875, 7.871, 15.462]], "upper_crystal": {"fills_the_heights_above_A": 15.754, "vectors_A": [[-5.883, 0.0, 0.0], [-2.9415, -21.0066, 0.0], [2.9415, 2.8833, 0.5825]], "atoms_A": [["Lu", 2.934, -1.603, 17.792], ["Al", -0.008, -1.603, 17.792], ["Al", 1.463, -2.632, 15.462], ["Al", 1.463, 0.251, 16.045]]}}, "notes_on_the_results": {"doubts": ["Atoms in the middle between the two boundaries lie up to 0.2 Å from the crystal's sites, so the junction is strained where it meets the perfect crystals, and a longer cell may give other values."]}, "run_times": ["r²SCAN relaxation of the bulk, in our DFT code (4 atoms): 10 s on one H100.", "search for the boundary's low forms, on the learned potentials NEP89, PET-MAD-XS and PET-MAD, 5 runs: 5,454 to 5,475 s each on 32 vCPUs (AMD EPYC, Intel Xeon).", "anneals by molecular dynamics, and relaxations with a learned potential, and not DFT, 3 runs (204 to 216 atoms): 533 to 643 s each on one shared H100.", "r²SCAN relaxation of a form of the boundary, in our DFT code, 16 runs (204 to 224 atoms): 13 to 29 s each on one H100.", "r²SCAN single points of the grains' perfect crystals, in our DFT code, 2 runs (4 atoms): 9 to 16 s each on one H100.", "r²SCAN single point of the bicrystal, in our DFT code, 2 runs (208 to 216 atoms): 27 to 28 s each on one H100.", "PBEsol relaxation of the bulk, in our DFT code (4 atoms): 11 s on 16 vCPUs (Intel Xeon).", "PBEsol single point of the bicrystal, in our DFT code (208 atoms): 21 s on one H100.", "PBEsol single points of the grains' perfect crystals, in our DFT code (4 atoms): 15 s on one H100.", "RPBE relaxation of the bulk, in our DFT code (4 atoms): 8 s on 16 vCPUs (AMD EPYC).", "RPBE single point of the bicrystal, in our DFT code (208 atoms): 22 s on one H100.", "RPBE single points of the grains' perfect crystals, in our DFT code (4 atoms): 12 s on one H100.", "r²SCAN transmission in our DFT code, 2 runs (316 atoms): 146 to 186 s each on one H100.", "PBEsol transmission in our DFT code (316 atoms): 165 s on one H100.", "LAK transmission in our DFT code (316 atoms): 335 s on one H100."]}